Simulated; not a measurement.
{"formula": "Sc4Ni3Cu", "space_group": "P4/mmm", "property": "Bader charges", "method": {"name": "r²SCAN, with Bader's analysis of the density", "program": "our DFT code", "known_error": "In our tests on over 100 crystals, our DFT code's and VASP's mean charges of an element differed by 0.01 e in the median, and by about 0.3 e at most, in perchlorates, where our DFT code's match a calculation with all the electrons."}, "notes": ["A Bader charge is not an oxidation state: in a salt it's usually smaller, and in an alloy it also counts how the atoms share the space.", "Our own script averages the atoms' charges, and gives any maximum of the density on a bond between two like atoms of a non-metal or metalloid to those atoms.", "Electrons between the atoms, as in an electride, count as an atom's unless the density has a maximum there."], "values": {"mean_charges_e": {"Sc": 1.49, "Ni": -1.52, "Cu": -1.37}, "mean_basin_volumes_Å3": {"Sc": 11.0, "Ni": 20.7, "Cu": 21.3}}, "structure": {"cell": {"a": 3.173, "c": 12.645}, "sites": [["Sc", "2g", 0, 0, 0.1227], ["Sc", "2g", 0, 0, 0.3686], ["Ni", "1c", 0.5, 0.5, 0], ["Ni", "2h", 0.5, 0.5, 0.2447], ["Cu", "1d", 0.5, 0.5, 0.5]], "relaxed_in": "r²SCAN", "starting_structure": "a calculated one from the Alexandria database"}, "ground_state": {"method": "r²SCAN", "program": "our DFT code", "energy_above_hull_meV_per_atom": 0, "magnetic_order": "none"}, "run_times": {"this_property": ["Our DFT code, r²SCAN single point with Bader charges (8 atoms, 676 k-points): 30 s on 4 vCPUs (AMD EPYC)."]}}